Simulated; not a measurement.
{"formula": "BaSnO3", "space_group": "R-3", "property": "band gap under pressure", "method": {"name": "r²SCAN, from cells of slightly less and more volume with the shape and atoms relaxed, at 0 K", "program": "dft", "known_error": "In our tests of r²SCAN on nine mostly stiff crystals without moments, the gap's dE/d ln V was on average 1.0 eV from the measured one and its dE/dP 7 meV per GPa, though a soft crystal's error per GPa can be many times that."}, "notes": ["The slopes leave out spin–orbit coupling, which can change them.", "The remaining notes are on the crystal's structure and ground state.", "The gap in r²SCAN is typically 20 to 30% too narrow, by our tests."], "structure": {"cell": {"a": 5.69, "c": 17.312}, "sites": [["Ba", "6c", 0, 0, 0.1284], ["Sn", "6c", 0, 0, 0.3389], ["O", "18f", 0.0095, 0.4166, 0.9306]], "relaxed_in": "r²SCAN", "starting_structure": "a calculated one from the Open Quantum Materials Database"}, "values": {"gap_slope_with_pressure_meV_per_GPa": 43.3, "gap_slope_with_log_volume_eV": -4.28, "least_direct_gap_slope_with_log_volume_eV": -3.45, "hydrostatic_bulk_modulus_GPa": 98.8}, "measured": ["Measured on BaSnO3 (cubic perovskite, Pm-3m): bulk modulus 178 GPa (powder, high-pressure x-ray diffraction).", "Measured on BaSnO3 (Pm-3m): bulk modulus 145.8 GPa (polycrystal, 95% dense, ultrasonic pulse-echo).", "Measured on BaSnO3 (cubic, Pm-3m): bulk modulus 146 GPa (ceramic)."], "ground_state": {"method": "r²SCAN", "program": "dft", "energy_above_hull_meV_per_atom": 113, "band_gap_eV": 3.48, "band_gap_with_spin_orbit_eV": 3.48, "magnetic_order": "none"}, "notes_on_the_results": {"notes": ["With 2% less and more volume (steps of 0.02 in ln V), and the shape and atoms relaxed, the pressure changes by +2.07 and −1.88 GPa, which is a bulk modulus of 98.8 GPa. Each 1% of volume changes a by 0.21% and c by 0.58%.", "The r²SCAN gap changes by +83 meV when squeezed and by −88 meV when stretched, so dE/d ln V is −4.28 eV and dE/dP is 43.3 meV per GPa.", "The least direct gap changes by +67 meV when squeezed and by −70 meV when stretched, so its dE/d ln V is −3.45 eV and its dE/dP is 34.9 meV per GPa.", "The remaining notes are on the crystal's structure and ground state.", "The crystal lies 113 meV per atom above another structure of this formula, a measured one (COD 1538370) in space group Pm-3m."]}, "run_times": {"this_property": ["r²SCAN relaxation in a fixed cell, 5 runs (10 atoms, 245 k-points): from 8 s (5 steps) to 13 s (4 steps) on 16 vCPUs, summing to 48 s.", "r²SCAN single point with band energies, 3 runs (10 atoms, 4×4×4 k-mesh, bands at 36 k-points): 4 s each on 4 vCPUs (AMD EPYC), summing to 12 s.", "Together these used 14 vCPU-minutes."]}}